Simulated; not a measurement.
{"formula": "Li6UO6", "space_group": "R-3m", "property": "elastic stiffness", "method": {"name": "r²SCAN, from the stresses under strains of about 1% with the atoms relaxed, at 0 K", "program": "dft", "known_error": "In our tests of r²SCAN on semiconductors and insulators without moments, the bulk modulus was typically 6% from the measured one (167 crystals), and the shear modulus 4%, mostly too high (57)."}, "notes": ["The constants are the independent ones, in Voigt's notation, with x along a and y in the plane of a and b.", "The first three moduli are a polycrystal's, as Hill's means of Reuss's and Voigt's bounds, and they give the sound speeds and the Debye temperature. The hydrostatic bulk modulus is a single crystal's, in the limit of zero pressure. The minimum conductivity is Cahill's estimate of what vibrations alone would carry in the same solid fully disordered, at high temperature, and isn't the crystal's.", "An elastically stable crystal can still have unstable vibrations.", "The values leave out spin–orbit coupling.", "The remaining notes are on the crystal's structure and ground state.", "Where empty 5f levels set the gap, that in r²SCAN can be far narrower than a hybrid functional's, and we haven't tested it against measurement.", "With spin–orbit coupling a gap in r²SCAN is usually too narrow, so it needn't be nearer the real one than the gap without."], "structure": {"cell": {"a": 8.368, "c": 7.353}, "sites": [["Li", "18f", 0.3551, 0, 0], ["U", "3a", 0, 0, 0], ["O", "18h", 0.1241, 0.8759, 0.1456]], "relaxed_in": "r²SCAN", "starting_structure": "a calculated one from the Materials Project"}, "values": {"bulk_modulus_GPa": 84.0, "shear_modulus_GPa": 42.1, "young_modulus_GPa": 108, "poisson_ratio": 0.29, "elastically_stable": true, "elastic_constants_GPa": {"C11": 149, "C12": 62.4, "C13": 42.3, "C33": 163, "C44": 41.6, "C14": 18.4}, "density_g_per_cm3": 4.2, "hydrostatic_bulk_modulus_GPa": 84.0, "bulk_modulus_bounds_GPa": [84.0, 84.0], "shear_modulus_bounds_GPa": [37.8, 46.3], "universal_anisotropy_index": 1.1, "bulk_over_shear_modulus": 2.0, "young_moduli_along_x_y_z_GPa": [103, 103, 146], "linear_compressibilities_along_x_y_z_per_TPa": [3.9, 3.9, 4.1], "longitudinal_sound_speed_km_per_s": 5.78, "transverse_sound_speed_km_per_s": 3.17, "mean_sound_speed_km_per_s": 3.53, "debye_temperature_K": 467, "minimum_lattice_thermal_conductivity_W_per_m_K": 1.3}, "ground_state": {"method": "r²SCAN", "program": "dft", "energy_above_hull_meV_per_atom": 0, "magnetic_order": "none"}, "run_times": {"this_property": ["r²SCAN relaxation in a fixed cell for the elastic constants, 4 runs (13 atoms, 144 k-points): from 16 s to 26 s (both of those: 5 steps) on 16 vCPUs (AMD EPYC), summing to 91 s."]}}